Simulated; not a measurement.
{"formula": "Ba3GeS5", "space_group": "Pnma", "property": "relaxed structure and ground state", "method": {"name": "r²SCANh", "program": "dft", "in_general": "The crystal is relaxed with density functional theory in a plane-wave PAW code, using r²SCANh, a hybrid of r²SCAN with a tenth of exact exchange, with spin. DFT starts from a learned potential's guess (PET-MAD or PET-OMat) where that lies near the starting structure, and from the starting structure too where the guess goes far. A few collinear magnetic orders are tried wherever a moment survives, and the relaxation keeps the starting symmetry unless such an order lowers it. All this is at 0 K, for perfectly ordered crystals, without zero-point energy, spin–orbit coupling, a Hubbard U or long-range dispersion forces. Here r²SCAN relaxes each crystal first and searches its magnetic orders. r²SCANh then relaxes it again on a coarser k-mesh, and its energy is corrected to the usual mesh by the change that r²SCAN shows between the two. That leaves an error of about 2 meV per atom in an insulator, and up to 20 in a metal. Where both functionals give a crystal no moments and a gap of over 0.15 eV, and r²SCAN shows that the coarser mesh displaces its structure, that is corrected in the same way."}, "structure": {"cell": {"a": 12.099, "b": 9.586, "c": 8.669}, "sites": [["Ba", "4c", 0.0198, 0.25, 0.1142], ["Ba", "8d", 0.1828, 0.0184, 0.5768], ["Ge", "4c", 0.4013, 0.25, 0.8046], ["S", "4c", 0.2212, 0.25, 0.8495], ["S", "4c", 0.2662, 0.25, 0.3183], ["S", "4c", 0.4981, 0.25, 0.0176], ["S", "8d", 0.0558, 0.5607, 0.179]], "relaxed_in": "r²SCANh", "starting_structure": "a measured one from the Crystallography Open Database", "before_relaxation": {"space_group": "Pnma", "cell": {"a": 12.053, "b": 9.55, "c": 8.598}, "sites": [["Ba", "4c", 0.0215, 0.25, 0.1114], ["Ba", "8d", 0.1808, 0.0182, 0.5771], ["Ge", "4c", 0.4008, 0.25, 0.805], ["S", "4c", 0.2196, 0.25, 0.851], ["S", "4c", 0.2664, 0.25, 0.3186], ["S", "4c", 0.4972, 0.25, 0.0214], ["S", "8d", 0.0571, 0.5592, 0.1806]]}}, "values": {"volume_Å3_per_atom": 27.93, "density_g_per_cm3": 4.26, "formation_energy_eV_per_atom": -1.911, "band_gap_eV": 3.2, "least_direct_gap_eV": 3.3, "magnetic_order": "none"}, "measured": ["Measured at an unlisted temperature: a = 12.053 Å, b = 9.550 Å and c = 8.598 Å (Pan et al., Journal of Solid State Chemistry, 2014; COD 1562237). The relaxed volume is 1.6% larger. In the measured cell, the relaxed fractional coordinates put every atom within 0.04 Å of its measured place."], "notes_on_the_results": {"notes": ["Relaxed Ba₃GeS₅: space group Pnma, 36 atoms in the primitive cell, 27.93 Å³ per atom, 4.26 g/cm³", "Neighbours: Ba1 has 8 S at 3.06 to 3.47 Å [BaS₈ triangular dodecahedron]. Ba2 has 9 S at 3.25 to 3.85 Å and 1 Ge at 3.64 Å. Ge has 4 S (2 at 2.18, 1 at 2.19 and 1 at 2.21 Å) [GeS₄ tetrahedron]. S1 and S3 have 1 Ge at 2.19 to 2.21 Å and 5 Ba at 3.20 to 3.44 Å. S2 has 6 Ba at 3.12 to 3.47 Å. S4 has 1 Ge at 2.18 Å and 5 Ba at 3.06 to 3.85 Å.", "Formation energy: −1.911 eV per atom, from bcc Ba (space group Im-3m), Ge (space group Fd-3m) and orthorhombic S₈ (space group Fddd).", "Magnetism: no moments.", "r²SCAN had relaxed the crystal to 27.99 Å³ per atom.", "Band gap (r²SCANh): 3.20 eV, indirect, from Γ to a point near k = (0, 0, 0.43). The least direct gap is 3.30 eV, at a point near k = (0, 0, 0.35). On this structure r²SCAN's gap is 2.57 eV, and its least direct gap is 2.66 eV. Here k is in the reciprocal axes of the conventional cell."]}, "run_times": {"this_calculation": ["The learned potential PET-MAD, first guess at the structure, which DFT may not use (36 atoms): 13 s on 4 vCPUs (AMD EPYC).", "r²SCAN single point, 3 runs (36 atoms): from 20 s (8 k-points) to 1.8 min (54 k-points) on 4 vCPUs, summing to 2.9 min.", "r²SCAN single point (36 atoms, 54 k-points): 13 s on 16 vCPUs (AMD EPYC).", "r²SCAN relaxation (36 atoms, 12 k-points, 5 steps): 45 s on 4 vCPUs (Intel Xeon 6975P-C).", "r²SCANh relaxation (36 atoms, 8 k-points, 5 steps): 2.4 min on 32 vCPUs (Intel Xeon).", "r²SCAN single point with band energies, 3 runs (36 atoms, 12 k-points): from 16 s (bands at 14 k-points) to 38 s (bands at 48 k-points) on 16 vCPUs (AMD EPYC), summing to 77 s.", "r²SCANh single point with band energies (36 atoms, 4 k-points, bands at 2 k-points): 35 s on 32 vCPUs (Intel Xeon).", "Together these used 2.2 vCPU-hours."]}}